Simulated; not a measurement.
{"formula": "SrAu2GaSn", "space_group": "P4/nmm", "property": "Bader charges", "method": {"name": "r²SCAN, with Bader's analysis of the density", "program": "our DFT code", "known_error": "In our tests on over 100 crystals, our DFT code's and VASP's mean charges of an element differed by 0.01 e in the median, and by about 0.3 e at most, in perchlorates, where our DFT code's match a calculation with all the electrons."}, "notes": ["Sites are numbered by element in the order of the structure's list, and are given only where an element's atoms differ by 0.05 e or more.", "A Bader charge is not an oxidation state: in a salt it's usually smaller, and in an alloy it also counts how the atoms share the space.", "Our own script averages the atoms' charges, and gives any maximum of the density on a bond between two like atoms of a non-metal or metalloid to those atoms.", "Electrons between the atoms, as in an electride, count as an atom's unless the density has a maximum there.", "The values leave out spin–orbit coupling."], "structure": {"origin_choice": 2, "cell": {"a": 4.631, "c": 10.816}, "sites": [["Sr", "2c", 0.25, 0.25, 0.2364], ["Au", "2a", 0.75, 0.25, 0], ["Au", "2c", 0.25, 0.25, 0.6547], ["Ga", "2c", 0.25, 0.25, 0.8878], ["Sn", "2b", 0.75, 0.25, 0.5]], "relaxed_in": "r²SCAN", "starting_structure": "a calculated one from the Open Quantum Materials Database"}, "values": {"mean_charges_e": {"Sr": 1.46, "Au": -1.03, "Ga": 0.41, "Sn": 0.19}, "charges_of_unlike_sites_e": {"Au1": -0.91, "Au2": -1.15}, "mean_basin_volumes_Å3": {"Sr": 19.5, "Au": 27.7, "Ga": 16.3, "Sn": 24.7}}, "ground_state": {"method": "r²SCAN", "program": "our DFT code", "energy_above_hull_meV_per_atom": 0, "magnetic_order": "none"}, "run_times": {"this_property": ["Our DFT code, r²SCAN single point with Bader charges (10 atoms, 384 k-points): 33 s on 4 vCPUs (AMD EPYC)."]}}